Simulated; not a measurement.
{"formula": "LaSnS", "space_group": "P4/nmm", "property": "band gap", "method": {"name": "HSE06, without phonons or spin–orbit coupling, but for the values that name the coupling", "program": "dft", "known_error": "In our tests HSE06 closed several narrow gaps, of up to 0.3 eV, and an optical one of 0.75 eV. A zero can also be false where the real crystal has a lower symmetry."}, "notes": ["The calculation keeps the crystal's symmetry, so it could miss a gap that needs orbitals or charges to order, or atoms to pair."], "values": {"band_gap_eV": 0.0, "band_gap_with_spin_orbit_eV": 0.0}, "structure": {"origin_choice": 2, "cell": {"a": 4.117, "c": 9.374}, "sites": [["La", "2c", 0.25, 0.25, 0.313], ["Sn", "2a", 0.75, 0.25, 0], ["S", "2c", 0.25, 0.25, 0.6254]], "relaxed_in": "r²SCAN+rVV10", "starting_structure": "a calculated one from the Alexandria database"}, "ground_state": {"method": "r²SCAN+rVV10", "program": "dft", "energy_above_hull_meV_per_atom": 18, "band_gap_eV": 0.0, "band_gap_with_spin_orbit_eV": 0.0, "magnetic_order": "none"}, "notes_on_the_results": {"notes": ["When HSE06 is made self-consistent with spin–orbit coupling, there is still no gap."]}, "run_times": {"this_property": ["HSE06 single point with band energies (6 atoms, 147 k-points, bands at 9 k-points): 20 s on 16 vCPUs (AMD EPYC).", "r²SCAN+SOC single point with band energies (6 atoms, 192 k-points, with a search for the band edges over many further k-points): 9 s on 16 vCPUs (AMD EPYC).", "HSE06+SOC single point with band energies (6 atoms, 147 k-points, bands at 4 k-points): 1.9 min on 16 vCPUs (AMD EPYC).", "r²SCAN single point, 2 runs (6 atoms): 6 s (64 k-points) and 9 s (576 k-points) on 4 vCPUs (AMD EPYC).", "r²SCAN single point with band energies (6 atoms, 294 k-points, bands at 144 k-points): 15 s on 4 vCPUs (AMD EPYC).", "Together these used 40 vCPU-minutes."]}}